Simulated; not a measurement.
{"property": "binding of a point defect to a dislocation", "host": "SiC", "host_structure": "zinc-blende", "dislocation": "90° Shockley partial", "burgers_vector": "1/6⟨112⟩, 1.78 Å long", "line": "⟨110⟩", "glide_plane": "{111}", "core": "C core", "form": "glide set, with the double-period reconstruction", "defect": "F in place of C", "series": ["Substitutes for C, and its vacancy, at the 90° Shockley partial (C core; double period) in 3C-SiC, by defect", "F in place of C at the dislocations of 3C-SiC, by dislocation"], "definition": "The defect's energy in the perfect crystal less that at its best place found at the core, each over the same cell without it, so that a positive value means attraction. The defect is defined by the atoms added and removed, and may take any shape. The main value has the Fermi level at the middle of each method's own gap, and on each side the charge that HSE06 makes stable there, among those found. The cores' own bands keep their filling.", "cell": "A periodic cell of 576 atoms, 12.3 Å long along the line, has two straight dislocations of opposite sign, joined by a ribbon of intrinsic stacking fault. Each lies 15 Å from the nearest other, and the cell was strained to cancel its mean stress, except along the line. The two cores are chemically unlike. One dislocation takes the defect.", "method": "Plane-wave PAW DFT in our DFT code, at 0 K, with no vibrations or spin–orbit coupling. Every run has a cutoff of 330 eV (the middle of its fade, and below the program's default for many elements) and Gaussian smearing of 0.01 eV. r²SCAN relaxed the structures, at its own lattice. The values in HSE06 and a dielectric-dependent r²SCAN hybrid (15.3% exact exchange, which is 1/ε∞ in r²SCAN) are single points on those. Each supercell's energy follows our DFT code's search for lower electronic states, magnetic ones included. The reference is a perfect supercell of 576 atoms with the same length along the line. Forces are under 0.02 eV/Å, at the k-point (¼, ¼, ¼). Charged cells have Kumagai and Oba's correction, with r²SCAN's static permittivity (a mean of 9.8), and the two cells are aligned by the potential at the atoms farthest from the cores. A charge counts only where our own test finds its carriers bound to the defect, and not spread through the cell or along a core. A carrier that only a hybrid's own relaxation would trap is missed.", "search": "At the core the learned potential PET-MAD made 66 relaxations, from unlike sites and from random leaps. At each charge of the main search another learned potential relaxed 46 starts. DFT relaxed 12 structures: the lowest of those and some sites picked for their strain or bonding, and at other charges its own lowest and some with a bond opened. The perfect crystal was searched likewise, with 13 in DFT.", "known_errors": "This kind of calculation missed its small check against measurements. In Si, r²SCAN binds neutral O 44% and neutral B 90% more strongly than measured, and neutral Au 53% more weakly, though measurements average over sites. A weaker check of sites, mostly against images of nitride alloys, passed with 9 of 10: in eight cases in GaN, AlN and diamond (four from one experiment) r²SCAN puts the solute on the observed side of the core, as its size alone would, and in GaN it picks the dislocation that gathers more Al, but not the one that gathers more Mg. Binding energies in other hosts, and the charge levels, are unchecked. In 15 repeats, a cell with 1.8 times the atoms changed r²SCAN's binding by 0.025 eV (3%) on average, and by up to 0.08 eV (20%) for a charged dopant in GaAs. In 5, a longer line changed it by 0.016 eV (1%) on average. In 29 random cases, two searches from different seeds, one twice as wide and neither with exchanges of atoms, gave main values within 0.05 eV in 25. For a vacancy and an interstitial in SiC they differed by 0.6 and 0.7 eV (19 and 66%). In 6 cases the energy at some charge differed by over 0.1 eV, so the other charges and the levels are less sure. On 67 bindings in 14 semiconductors, r²SCAN in VASP differed by 0.024 eV (2%) on average, and at most by 0.18 eV (43%), for Cu in InP. That leaves out five in which VASP ended in another spin state, and those in which it gave no value. In 58 tests of r²SCAN, PBEsol and RPBE on small cells, these settings gave forces within 0.5% of those at 600 eV with the default cores.", "doubts": ["Some of these results are doubtful; see the notes after them."], "charge": {"at_the_core": 1, "in_the_perfect_crystal": 2}, "binding_energy_eV": {"r²SCAN": 3.61, "HSE06": 3.37, "dielectric-dependent r²SCAN hybrid": 3.7}, "agreement": "All find attraction. They span 0.33 eV, or 9% of their mean size.", "by_charge": {"+3": {"r²SCAN at the core": "not calculated", "r²SCAN in the perfect crystal": "2 Si at 1.86–2.31 Å, 0.0 μB"}, "+2": {"r²SCAN at the core": "not calculated", "r²SCAN in the perfect crystal": "1 Si at 1.79 Å, 1.0 μB"}, "+1": {"r²SCAN at the core": "2 Si at 1.80–1.82 Å, 0.0 μB", "r²SCAN in the perfect crystal": "2 Si at 1.78–1.79 Å, 0.0 μB", "binding_eV": {"r²SCAN": 3.62, "HSE06": 3.49}}, "0": {"r²SCAN at the core": "2 Si at 1.78–1.83 Å, 1.0 μB, but not stable while the clean core is neutral, so the core itself may hold these carriers", "r²SCAN in the perfect crystal": "leaves electrons in a band"}, "−1": {"r²SCAN at the core": "2 Si at 1.75–1.88 Å, 0.0 μB, but not stable while the clean core is neutral, so the core itself may hold these carriers", "r²SCAN in the perfect crystal": "leaves electrons in a band"}}, "charge_levels": {"about": "Transitions between the charges that count, in eV above the perfect crystal's valence edge, so with no shallow, hydrogen-like ones. HSE06 has only the charges that r²SCAN makes stable, or nearly so, in or near its gap, at the core or in the crystal. The core's are given only within the window in which the clean core stays neutral, as judged by the clean array's bands and by opening a bond to trap two carriers.", "r²SCAN": {"crystal's_gap": 1.72, "in_the_perfect_crystal": {"+3/+2": 0.66, "+2/+1": 0.87}, "window": [0.52, 1.72], "at_the_core": "none found", "binding_eV_with_the_Fermi_level_at_the_window's_ends": [3.13, 3.62]}, "HSE06": {"crystal's_gap": 2.23, "in_the_perfect_crystal": {"+3/+2": 1.09, "+2/+1": 1.24}, "window": [0.55, 2.23], "at_the_core": "none found", "binding_eV_with_the_Fermi_level_at_the_window's_ends": [2.26, 3.49]}}, "by_place": {"about": "r²SCAN's binding at each unlike place that it relaxed, with the charge +1 there and in the perfect crystal.", "columns": ["x from the core's middle (Å)", "y", "the clean site's volume (% over the crystal's)", "nearest atoms", "binding (eV)"], "rows": [[0.1, -0.4, -4.4, "2 Si at 1.80–1.82 Å", 3.62], [0.1, -0.4, -5.6, "2 Si at 1.80–1.81 Å", 3.6], [-0.7, 2.9, 7.3, "2 Si at 1.77–1.82 Å", 1.93], [7.3, -7.0, 0.3, "2 Si at 1.79 Å", -0.03, "between the dislocations"], [-1.9, -3.1, -8.1, "2 Si at 1.75 Å", -0.04]]}, "structures_in_r²SCAN": {"about": "Of the main states. Atoms are given in Å from the guest, with z along the line, and at the core y normal to {111}. The crystal's nearest neighbours are 1.89 Å apart. A Löwdin charge depends on its basis, and suits only a comparison of the two places.", "clean_core": {"period_ang": 6.16, "in_6.16_ang_of_line": {"rings_of_3_4_5_or_7_atoms": {"5": 4, "7": 8}, "atoms_without_their_four_usual_neighbours": {"C bonded to 1 C and 3 Si": 4}}, "shortest_and_longest_bonds_ang": {"Si–C": [1.82, 2.01], "C–C": [1.68, 1.69]}, "least_and_greatest_bond_angle_deg": [92, 136]}, "at_the_core": {"ang_from_the_core's_middle": 0.4, "side": "level with its middle", "clean_site's_Voronoi_volume_percent_over_the_crystal's": -4.4, "clean_site's_neighbours": {"C": 1, "Si": 3}, "electron's_potential_energy_at_the_clean_site_over_the_far_atoms'_eV": -0.9, "nearest_atoms": "2 Si at 1.80–1.82 Å", "ang_off_its_site": 1.03, "host_atoms_that_moved_over_0.3_bonds": 0, "Lowdin_charge_e": -0.4, "moment_added_to_the_cell_muB": 0.0, "charge_correction_eV": 0.1, "atoms": ["F 0.00 0.00 0.00", "Si -0.02 -1.79 0.17", "Si -0.51 1.02 -1.42", "Si 0.28 1.00 2.16", "C 0.63 0.21 -2.51", "C 2.11 0.37 1.59", "C -2.24 0.39 -1.41", "C 2.12 0.24 -1.70", "C -2.11 0.34 1.73", "C 0.84 -2.31 -1.34", "C -1.75 -2.20 0.15", "C 0.78 -2.19 1.75", "Si 2.87 1.01 0.01", "C -0.08 2.83 -1.31", "Si -3.00 1.04 0.19", "Si -2.53 -1.51 -1.40", "Si 0.06 -1.61 -2.86", "Si 2.52 -1.59 -1.44", "Si 2.48 -1.51 1.67", "C 0.02 2.85 1.77", "Si -2.49 -1.50 1.73"]}, "in_the_perfect_crystal": {"nearest_atoms": "1 Si at 1.79 Å", "ang_off_its_site": 0.31, "host_atoms_that_moved_over_0.3_bonds": 0, "Lowdin_charge_e": -0.43, "moment_added_to_the_cell_muB": 1.0, "guest's_Hirshfeld_moment_muB": 0.05, "charge_correction_eV": 0.4, "atoms": ["F 0.00 0.00 0.00", "Si -0.84 0.59 -1.46", "Si -0.90 0.64 2.07", "Si 2.25 0.64 0.25", "Si 0.15 -2.33 0.25", "C -0.74 2.42 -1.29", "C 0.15 -0.11 -2.83", "C -2.53 -0.11 -1.29", "C -0.74 2.43 1.79", "C -2.54 -0.11 1.79", "C 1.93 2.43 0.25", "C -1.65 -2.63 0.25", "C 2.83 -0.11 -1.30", "C 1.05 -2.63 -1.30", "C 0.16 -0.11 3.34", "C 2.82 -0.11 1.81", "C 1.05 -2.62 1.81"]}}, "notes_on_the_results": {"doubts": ["Our DFT code warned of replaced_spins in r²SCAN."]}, "run_times": ["r²SCAN relaxation of the host alone in the dipole's cell, with a search for lower electronic states, in our DFT code (576 atoms): 19 s on one H100.", "a search of a defect's sites and shapes, with the learned potential PET-MAD, 2 runs (576 atoms): 364 to 412 s each on 16 vCPUs (AMD EPYC).", "r²SCAN relaxation of the defect in the dipole's cell, with a search for lower electronic states, in our DFT code, 12 runs (576 atoms): 19 to 45 s each on one H100.", "relaxations with a learned potential, and not DFT, 8 runs (576 atoms): 4 to 14 s each on one shared H100.", "r²SCAN relaxation of the host after the guest has left, in the dipole's cell, with a search for lower electronic states, in our DFT code, 6 runs (576 atoms): 18 to 24 s each on one H100.", "HSE06 single point of the defect in the dipole's cell, with a search for lower electronic states, in our DFT code, 2 runs (576 atoms): 30 to 32 s each on one H100.", "HSE06 single point of the host alone in the dipole's cell, with a search for lower electronic states, in our DFT code (576 atoms): 29 s on one H100.", "r²SCAN relaxation of carriers that the clean core traps, in the dipole's cell, with a search for lower electronic states, in our DFT code, 2 runs (576 atoms): 24 to 63 s each on one H100.", "dielectric-dependent r²SCAN hybrid single point of the defect in the dipole's cell, with a search for lower electronic states, in our DFT code (576 atoms): 39 s on one H100.", "dielectric-dependent r²SCAN hybrid single point of the host alone in the dipole's cell, with a search for lower electronic states, in our DFT code (576 atoms): 43 s on one H100.", "r²SCAN relaxation of the host alone in the perfect supercell, with a search for lower electronic states, in our DFT code (576 atoms): 245 s on 16 vCPUs (AMD EPYC).", "r²SCAN relaxation of the defect in the perfect supercell, with a search for lower electronic states, in our DFT code, 13 runs (576 atoms): 19 to 47 s each on one H100.", "HSE06 single point of the defect in the perfect supercell, with a search for lower electronic states, in our DFT code, 3 runs (576 atoms): 30 to 32 s each on one H100.", "HSE06 single point of the host alone in the perfect supercell, with a search for lower electronic states, in our DFT code (576 atoms): 29 s on one H200.", "dielectric-dependent r²SCAN hybrid single point of the defect in the perfect supercell, with a search for lower electronic states, in our DFT code (576 atoms): 40 s on one H100.", "dielectric-dependent r²SCAN hybrid single point of the host alone in the perfect supercell, with a search for lower electronic states, in our DFT code (576 atoms): 36 s on one H200."]}